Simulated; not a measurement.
{"formula": "CrWF6", "space_group": "R-3", "property": "surface energy and band edges", "of": {"face": "(1 1 -2 0)", "termination": "F, with F at 0.69 Å and F at 0.98 Å beneath it as cut"}, "method": {"name": "r²SCAN+U (U = 1 eV on Cr and 3 eV on W) on a slab, with HSE06 for the band edges that are marked so", "program": "dft", "known_error": "Magnets with a gap are untested, and on ten faces of other crystals ionisation energies were on average 0.8 eV too low in r²SCAN and 0.4 eV off in HSE06, and up to 1.7 and 1.1 too low. No slab in those tests had a U."}, "notes": ["The slab was started in the crystal's magnetic order, and no other was tried at the face.", "The band edges are the crystal's own, and leave out the face's states in the gap.", "The moments are sizes, for each element's outermost atoms, however deep those lie. Each is within a sphere whose radius is about 0.4 of its atom's shortest bond, so a change in that bond at the face changes the value by that alone.", "The cut isn't flat, but goes round some atoms.", "The cut breaks 9.8 Cr–F (1.91 Å) bonds per nm², for the two new faces together.", "With a U, the d or f electrons at a face may have several states, and no other was sought.", "The slab is bare and stoichiometric. A learned potential (PET-OMat) chose its cut and starting positions, from which r²SCAN+U relaxed it, with its middle held. A reconstruction may have been missed.", "The remaining notes are on the crystal's structure and ground state.", "The gap in r²SCAN+U may be too narrow, but a U on Mo or W can also open a gap in a crystal that is really a metal.", "The magnetic orders were compared without spin–orbit coupling, which is strong on W, and can change which is lowest.", "r²SCAN+U can choose the wrong magnetic order, or give one to a crystal that really has none."], "caution": "The crystal's structure or ground state is in some doubt; see the notes after the results.", "values": {"surface_energy_J_per_m2": 0.83, "ionisation_energy_eV": 6.74, "electron_affinity_eV": 4.39, "ionisation_energy_hse06_eV": 6.14, "electron_affinity_hse06_eV": 3.89, "gap_at_face_eV": 1.71, "filled_surface_states_above_valence_top_eV": 0.53, "empty_surface_states_below_conduction_bottom_eV": 0.12, "tensile_surface_stress_averaged_over_directions_N_per_m": -0.2, "outer_atoms_move_out_from_slab_middle_A": {"F": -0.18}, "moment_within_spheres_of_topmost_atoms_μB": {"Cr": 3.04, "W": 0.83}, "their_moment_within_spheres_in_the_crystal_μB": {"Cr": 2.36, "W": 1.51}}, "structure": {"cell": {"a": 5.065, "c": 13.957}, "sites": [["Cr", "3a", 0, 0, 0], ["W", "3b", 0, 0, 0.5], ["F", "18f", 0.0159, 0.3715, 0.7463]], "relaxed_in": "r²SCAN+U (U = 1 eV on Cr and 3 eV on W)", "starting_structure": "a calculated one from the Alexandria database", "slab": {"atoms": 56, "thickness_A": 17.7, "surface_cell": {"a": 5.49, "b": 7.47, "gamma": 83.6}}}, "ground_state": {"method": "r²SCAN+U", "program": "dft", "energy_above_hull_meV_per_atom": 0, "magnetic_order": "ferrimagnetic", "kind_of_order_is_decided_in_this_method": false}, "notes_on_the_results": {"notes": ["The values leave out spin–orbit coupling, which takes the crystal's gap from 2.36 to 2.22 eV, and can move both band edges.", "The remaining notes are on the crystal's structure and ground state.", "The magnetic order is undecided, since the lowest states are too close to rank with confidence."]}, "run_times": {"this_property": ["The learned potential PET-OMat, first guess at the structure, which DFT may not use (8 atoms): 9 s on 4 vCPUs (AMD EPYC).", "The learned potential PET-OMat, screening and relaxations of candidate slabs, 3 runs (at most 96 atoms): from 52 s (1 face) to 9.7 min (14 faces) on 16 vCPUs (AMD EPYC), summing to 13 min.", "r²SCAN+U relaxation in a fixed cell, 6 runs (spin-polarised, cell with vacuum): from 33 s (24 atoms, 12 k-points, 8 steps) to 92 s (48 atoms, 12 k-points, 6 steps) on 16 vCPUs (AMD EPYC), summing to 5.2 min.", "r²SCAN+U single point, 9 runs (spin-polarised, cell with vacuum): from 15 s (24 atoms, 9 k-points) to 44 s (56 atoms, 12 k-points) on 16 vCPUs (AMD EPYC), summing to 4.6 min.", "r²SCAN+U single point, 3 runs (8 atoms, spin-polarised): from 12 s (108 k-points) to 14 s (120 k-points) on 4 vCPUs (AMD EPYC), summing to 40 s.", "r²SCAN+U single point with band energies, 3 runs (spin-polarised, cell with vacuum): from 72 s (48 atoms, 12 k-points, bands at 29 k-points) to 2.2 min (56 atoms, 12 k-points, bands at 29 k-points) on 16 vCPUs (AMD EPYC), summing to 4.9 min.", "r²SCAN+U single point with band energies (8 atoms, 4×4×4 k-mesh, bands at 1 k-point, spin-polarised): 7 s on 4 vCPUs (AMD EPYC).", "HSE06 single point with band energies (8 atoms, 4×4×4 k-mesh, bands at 1 k-point, spin-polarised): 17 s on 16 vCPUs (AMD EPYC).", "PBEsol+U single point (8 atoms, 3×3×3 k-mesh, spin-polarised): 4 s on 4 vCPUs (AMD EPYC).", "HSE06 single point (8 atoms, 4×4×4 k-mesh, spin-polarised): 25 s on 16 vCPUs (AMD EPYC).", "HSE06 single point, 3 runs (spin-polarised, cell with vacuum): from 87 s (24 atoms, 9 k-points) to 2.6 min (40 atoms, 6 k-points) on 16 vCPUs (AMD EPYC), summing to 5.7 min.", "Together these used 9.1 vCPU-hours.", "These runs were for 3 cuts of its faces together."]}}